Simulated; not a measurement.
{"material": "amorphous SiO₂/largely crystalline HfO₂ with an oxide layer of 75% Dy and 25% Rb", "family": "dipole layers between amorphous silica and largely crystalline hafnia", "design": {"dopant": "Rb", "codopant": "Dy", "share": 75}, "added_cations_1e14_per_cm2": {"Dy": 5.44, "Rb": 1.81}, "method": "Learned potentials made this structure. NEP89 quenched the two films, and PET-MAD relaxed them, and then, with every mass set to 25 u, melted the middle of the stack at 5000 K, held it at 3200 K for 4.5 ps, cooled it to 1400 K in 9 ps and then to 100 K, and relaxed it. r²SCAN in our DFT code at 500 eV (PAW, Γ point, dipole correction) then relaxed it for up to 12 steps, towards 0.12 eV/Å. Atoms tagged 0 stayed where the potentials put them, and those tagged 2 moved as one body. The undoped stacks' and crystalline oxides' values were calculated beforehand in our DFT code, with the same PAW files. A threshold shift is the vacuum step of a blank, which is the same stack with a layer of HfO₂, less this stack's. The learned potential is poor for open 4f shells, so it melted Y in place of Dy, and only the DFT relaxation tells the two apart. There Dy is trivalent, with its 4f electrons held in the core, so their levels are left out of the gap.", "check_against_measurements": "This method missed its check: for six elements, differences between mean shifts were 0.32 V off, where 0.25 was allowed and predicting no change gives 0.44. That supports a large change's direction, and not its size. The other quantities are unchecked. Measured with Dy alone, in other stacks: about −0.25 V from a 1 nm cap, of which an unknown share reached the interface (Van Elshocht et al., Journal of Vacuum Science and Technology B 27, 209, 2009). No measured shift was compared for Rb.", "limits": "There is no silicon channel, gate metal or fixed charge, and the layer was put at the interface by hand. The potentials have no explicit long-range electrostatics. PET-MAD's energies favour large dipoles more than r²SCAN's do, so it probably exaggerates differences between layers. The slab's free faces can set its gap. The melt's height is fixed by an assumed volume for each oxide, which the added thickness mostly repeats.", "note": "This is one small glass. Its step scatters from glass to glass by 0.6 to 1.2 V, depending on the layer, so only the mean of many is a prediction. A state's shares are as our DFT code divides it among the atoms, and another division would give other shares.", "caution": "Some of these results are doubtful; see the notes after them.", "zero_of_the_shifts": "The blank only adds HfO₂ to HfO₂, which should shift nothing, yet its vacuum step lies 0.26 ± 0.05 V from that of the stack with no layer, for an unknown cause. So the zero of these shifts is unsure by about that much, and those from the blank were mostly more negative than the measured ones.", "threshold_shift_of_all_cells_V": {"mean": -0.789, "standard_error": 0.092, "cells": 127, "mean_from_the_stack_with_no_layer": -0.521}, "r2SCAN": {"vacuum_step_hafnia_less_silica_eV": -1.186, "slab_gap_eV": 4.052, "highest_filled_state_shares": {"O": 0.93, "Si": 0.01, "Hf": 0.03, "Dy": 0.03, "Rb": 0.0}, "lowest_empty_state_shares": {"O": 0.39, "Si": 0.0, "Hf": 0.61, "Dy": 0.0, "Rb": 0.0}, "threshold_shift_V": -0.228, "largest_force_left_eV_per_angstrom": 0.115, "dopants": {"Dy": {"effective_coordination_number": 5.2, "oxygen_bond_angstrom": 2.26, "share_of_its_oxygens_on_Si": 0.65, "share_of_its_oxygens_on_Hf": 0.4}, "Rb": {"effective_coordination_number": 5.81, "oxygen_bond_angstrom": 3.001, "share_of_its_oxygens_on_Si": 0.42, "share_of_its_oxygens_on_Hf": 0.58}}, "Si_O_Si_bridges": 42, "oxygens_on_one_Si": 12, "O_O_bonds": 0}, "structure_from_the_learned_potentials": {"cell_angstrom": [10.5, 10.5, 29.0], "elements": "O O O O O Si Si O Si Si Si O Si Si O O O Si O Si Si O O Si Si Si O O O O O Si O O O O O O O O Si O O O Si O O O O O O O O Si O O O Si Si O Si Si Si O Si O Si O O O O O Hf O O O Hf O Hf O O O O O O O Hf O O O Hf Hf O O O O Hf O O O O O O Hf Hf O Hf O Hf O O Hf O O Hf Hf O O Hf O Hf O Hf O Hf O Hf O O Hf O Hf O O Hf O O O O O O O Hf Hf Dy Dy O Dy Rb O O Dy Dy O Dy O Rb O O O O O", "tags": "101011000000111100101101001100010011001110100001010111001011010010110110211222221212112212212221212111111112222111222112211211122212121221211211111111111111111111", "positions_angstrom": [[8.415, 5.948, 12.217], [6.463, 9.793, 5.166], [6.552, 8.185, 12.393], [7.145, 3.904, 5.547], [3.919, 7.75, 14.263], [9.365, 0.779, 8.939], [5.062, 9.721, 6.004], [4.737, 3.018, 6.09], [2.286, 0.317, 6.084], [1.471, 7.931, 7.353], [6.609, 5.971, 8.44], [3.157, 4.156, 7.82], [3.213, 3.785, 11.741], [1.064, 4.62, 13.434], [1.216, 8.082, 8.943], [1.813, 3.463, 12.543], [5.326, 6.929, 8.065], [5.747, 4.28, 6.282], [9.613, 7.664, 13.625], [3.699, 2.698, 7.28], [0.421, 8.742, 10.177], [4.059, 2.456, 11.162], [3.79, 0.089, 5.448], [7.83, 4.987, 11.01], [8.681, 3.822, 6.115], [6.807, 9.943, 8.434], [10.025, 10.026, 9.73], [7.149, 3.709, 11.643], [4.597, 8.189, 5.895], [6.177, 4.528, 7.833], [0.676, 4.201, 8.459], [3.565, 1.679, 9.79], [8.748, 3.639, 7.735], [8.982, 10.395, 5.227], [2.156, 5.185, 14.492], [6.84, 5.847, 10.026], [1.889, 9.407, 6.796], [8.011, 6.479, 7.719], [9.772, 2.174, 9.652], [7.726, 0.705, 8.932], [2.142, 3.978, 9.085], [4.516, 2.015, 8.499], [3.012, 0.068, 12.836], [9.978, 0.842, 7.443], [9.97, 1.032, 5.828], [5.452, 10.163, 7.544], [8.366, 7.775, 5.404], [2.136, 2.4, 9.521], [2.732, 6.909, 7.101], [9.961, 7.676, 10.921], [0.962, 0.732, 5.22], [0.587, 5.779, 12.386], [3.329, 0.141, 10.075], [9.832, 6.806, 12.285], [9.45, 2.54, 5.468], [2.49, 1.681, 6.958], [3.361, 6.584, 16.419], [7.912, 9.303, 5.745], [5.868, 9.166, 11.329], [6.422, 9.139, 9.79], [9.066, 6.73, 6.459], [3.003, 7.983, 15.614], [4.341, 6.862, 6.755], [4.889, 5.607, 5.85], [3.016, 9.786, 11.446], [9.337, 5.275, 5.777], [9.721, 3.666, 9.013], [5.889, 0.173, 11.996], [0.046, 7.358, 6.789], [2.758, 4.689, 10.427], [9.174, 4.664, 10.136], [7.828, 9.237, 7.379], [9.599, 9.529, 22.294], [10.297, 7.713, 18.081], [4.563, 4.495, 18.124], [0.212, 0.779, 22.014], [6.931, 7.778, 23.385], [5.779, 2.529, 23.824], [4.34, 2.527, 22.304], [2.971, 9.52, 23.766], [5.18, 9.505, 20.134], [0.527, 6.029, 23.83], [9.567, 4.245, 18.327], [5.78, 6.032, 23.824], [1.588, 5.07, 17.772], [7.066, 5.73, 19.315], [6.931, 4.279, 23.39], [2.97, 6.023, 23.778], [2.557, 0.133, 18.951], [0.213, 4.277, 22.017], [9.596, 2.529, 22.296], [0.889, 7.681, 19.841], [2.934, 0.777, 21.819], [5.46, 4.277, 22.008], [2.971, 2.519, 23.783], [7.083, 2.794, 19.421], [9.598, 6.029, 22.293], [4.733, 2.453, 20.23], [0.528, 2.526, 23.834], [8.894, 5.984, 16.349], [9.957, 2.53, 20.24], [10.376, 0.926, 18.228], [7.801, 8.13, 18.704], [3.975, 9.498, 18.228], [8.768, 6.238, 18.345], [5.289, 0.554, 17.982], [9.209, 9.625, 18.154], [5.461, 7.775, 21.998], [4.342, 6.025, 22.303], [2.937, 7.765, 21.818], [8.218, 2.532, 23.762], [6.158, 7.588, 19.792], [4.991, 7.652, 18.243], [1.951, 5.92, 20.06], [1.679, 7.774, 23.403], [1.678, 4.274, 23.41], [8.187, 4.279, 21.805], [9.91, 6.145, 20.126], [7.213, 0.868, 15.533], [8.187, 0.783, 21.805], [6.928, 0.779, 23.387], [4.687, 6.055, 20.231], [1.077, 1.003, 19.876], [8.218, 9.529, 23.754], [0.745, 4.336, 19.584], [6.712, 9.465, 14.92], [6.063, 0.941, 19.737], [2.935, 4.266, 21.826], [0.528, 9.526, 23.831], [4.344, 9.525, 22.296], [1.896, 2.763, 19.5], [1.68, 0.775, 23.405], [8.768, 10.209, 16.369], [0.215, 7.779, 22.009], [5.658, 4.215, 19.702], [5.78, 9.529, 23.817], [8.219, 6.033, 23.757], [10.419, 9.526, 20.131], [8.189, 7.777, 21.802], [7.908, 0.421, 19.019], [2.489, 8.024, 18.694], [5.458, 0.779, 22.002], [8.802, 2.322, 18.492], [3.34, 6.101, 18.461], [7.511, 7.552, 14.186], [5.998, 2.259, 12.674], [5.363, 1.36, 14.731], [4.758, 9.86, 13.998], [0.353, 10.231, 14.023], [1.53, 9.152, 11.282], [10.316, 4.301, 14.432], [4.385, 5.637, 14.495], [8.227, 4.09, 15.087], [7.896, 2.536, 16.678], [0.68, 6.079, 16.013], [1.424, 8.034, 15.454], [3.156, 2.367, 17.022], [4.334, 4.294, 12.772], [3.616, 9.389, 16.205], [7.832, 2.034, 14.065], [4.264, 8.725, 11.421], [6.563, 5.518, 14.672]]}, "structure_after_r2SCAN": {"cell_angstrom": [10.5, 10.5, 29.0], "elements": "O O O O O Si Si O Si Si Si O Si Si O O O Si O Si Si O O Si Si Si O O O O O Si O O O O O O O O Si O O O Si O O O O O O O O Si O O O Si Si O Si Si Si O Si O Si O O O O O Hf O O O Hf O Hf O O O O O O O Hf O O O Hf Hf O O O O Hf O O O O O O Hf Hf O Hf O Hf O O Hf O O Hf Hf O O Hf O Hf O Hf O Hf O Hf O O Hf O Hf O O Hf O O O O O O O Hf Hf Dy Dy O Dy Rb O O Dy Dy O Dy O Rb O O O O O", "tags": "101011000000111100101101001100010011001110100001010111001011010010110110211222221212112212212221212111111112222111222112211211122212121221211211111111111111111111", "positions_angstrom": [[8.505, 6.141, 12.195], [6.463, 9.793, 5.166], [6.551, 8.398, 12.486], [7.145, 3.904, 5.547], [3.812, 8.077, 13.871], [9.361, 0.819, 8.934], [5.062, 9.721, 6.004], [4.737, 3.018, 6.09], [2.286, 0.317, 6.084], [1.471, 7.931, 7.353], [6.609, 5.971, 8.44], [3.157, 4.156, 7.82], [3.242, 3.861, 11.687], [1.13, 4.832, 13.304], [1.238, 8.107, 8.933], [1.847, 3.582, 12.51], [5.326, 6.929, 8.065], [5.747, 4.28, 6.282], [9.784, 7.827, 13.564], [3.699, 2.698, 7.28], [0.463, 8.819, 10.144], [4.045, 2.506, 11.114], [3.79, 0.089, 5.448], [7.891, 5.128, 11.062], [8.681, 3.822, 6.115], [6.807, 9.943, 8.434], [10.095, 10.12, 9.725], [7.315, 3.973, 11.992], [4.597, 8.189, 5.895], [6.177, 4.528, 7.833], [0.676, 4.201, 8.459], [3.54, 1.692, 9.772], [8.748, 3.639, 7.735], [8.982, 10.395, 5.227], [2.21, 5.468, 14.32], [6.831, 5.835, 10.038], [1.889, 9.407, 6.796], [8.011, 6.479, 7.719], [9.74, 2.213, 9.664], [7.721, 0.717, 8.92], [2.141, 3.999, 9.074], [4.516, 2.015, 8.499], [3.098, 0.207, 12.685], [9.978, 0.842, 7.443], [9.97, 1.032, 5.828], [5.452, 10.163, 7.544], [8.366, 7.775, 5.404], [2.12, 2.428, 9.517], [2.732, 6.909, 7.101], [9.921, 7.812, 10.835], [0.962, 0.732, 5.22], [0.674, 5.944, 12.194], [3.281, 0.15, 9.968], [9.92, 6.98, 12.218], [9.45, 2.54, 5.468], [2.49, 1.681, 6.958], [3.614, 7.039, 16.075], [7.912, 9.303, 5.745], [5.926, 9.223, 11.261], [6.521, 9.063, 9.755], [9.066, 6.73, 6.459], [3.05, 8.359, 15.291], [4.341, 6.862, 6.755], [4.889, 5.607, 5.85], [3.06, 9.821, 11.371], [9.337, 5.275, 5.777], [9.715, 3.696, 9.014], [5.94, 0.29, 11.754], [0.046, 7.358, 6.789], [2.775, 4.75, 10.375], [9.161, 4.692, 10.14], [7.828, 9.237, 7.379], [9.866, 10.129, 21.88], [10.504, 8.275, 17.741], [4.778, 5.052, 17.748], [0.478, 1.379, 21.6], [7.197, 8.378, 22.971], [6.046, 3.129, 23.41], [4.606, 3.127, 21.89], [3.238, 10.12, 23.352], [5.378, 10.128, 19.7], [0.794, 6.629, 23.416], [9.795, 4.874, 17.861], [6.046, 6.632, 23.41], [1.79, 5.65, 17.416], [7.266, 6.337, 18.992], [7.198, 4.88, 22.976], [3.236, 6.624, 23.364], [2.818, 0.762, 18.47], [0.479, 4.877, 21.603], [9.863, 3.129, 21.883], [1.133, 8.252, 19.453], [3.2, 1.377, 21.405], [5.726, 4.877, 21.594], [3.237, 3.119, 23.369], [7.312, 3.394, 18.952], [9.864, 6.629, 21.879], [4.99, 3.022, 19.809], [0.794, 3.126, 23.42], [8.886, 6.713, 16.042], [10.192, 3.137, 19.806], [10.608, 1.52, 17.783], [8.027, 8.75, 18.413], [4.193, 10.051, 17.785], [8.933, 6.849, 18.023], [5.66, 1.063, 17.445], [9.464, 10.19, 17.815], [5.727, 8.375, 21.585], [4.609, 6.625, 21.89], [3.204, 8.365, 21.404], [8.485, 3.133, 23.348], [6.349, 8.189, 19.402], [5.233, 8.229, 17.831], [2.17, 6.502, 19.691], [1.946, 8.374, 22.989], [1.944, 4.874, 22.996], [8.454, 4.879, 21.391], [10.141, 6.708, 19.752], [7.175, 1.145, 15.502], [8.454, 1.383, 21.391], [7.194, 1.38, 22.973], [4.894, 6.646, 19.83], [1.324, 1.609, 19.427], [8.485, 10.13, 23.341], [0.956, 4.921, 19.184], [6.725, 9.693, 15.008], [6.312, 1.534, 19.29], [3.201, 4.867, 21.412], [0.795, 10.127, 23.417], [4.611, 10.125, 21.882], [2.136, 3.363, 19.088], [1.946, 1.375, 22.991], [8.937, 10.632, 16.024], [0.482, 8.38, 21.595], [5.887, 4.798, 19.305], [6.046, 10.129, 23.403], [8.486, 6.633, 23.343], [10.697, 10.131, 19.727], [8.456, 8.377, 21.388], [8.162, 1.038, 18.614], [2.744, 8.609, 18.327], [5.724, 1.379, 21.588], [9.038, 2.942, 18.018], [3.556, 6.648, 18.091], [7.691, 7.806, 14.342], [5.983, 2.332, 12.532], [5.371, 1.581, 14.495], [4.925, 10.014, 13.794], [0.357, 10.58, 13.768], [1.579, 9.154, 11.263], [10.334, 4.561, 14.245], [4.463, 6.027, 14.163], [8.162, 4.231, 14.366], [8.052, 2.991, 16.262], [0.631, 6.486, 15.707], [1.474, 8.401, 15.256], [3.358, 2.95, 16.537], [4.392, 4.408, 12.651], [3.713, 9.773, 15.816], [7.803, 2.089, 13.844], [4.326, 8.788, 11.28], [6.594, 5.852, 14.472]]}, "notes_on_the_results": {"known_limit": "Where our DFT code holds a lanthanide's 4f shell in the core, it uses pslibrary's PAW files with an added f projector. That projector was set by agreement with VASP, so a repeat in VASP isn't wholly independent. "}, "run_times": ["melt and quench of 2 cells with the learned potential PET-MAD, 64 runs (162 atoms): 2,013 to 7,165 s each on 4 vCPUs (AMD EPYC, Intel Xeon).", "r²SCAN relaxation in our DFT code, 127 runs (162 atoms): 134 to 1,082 s each on 16 vCPUs (AMD EPYC, Intel Xeon).", "HSE06 single point in our DFT code, 4 runs (162 atoms): 441 to 840 s each on 16 vCPUs (AMD EPYC, Intel Xeon)."]}